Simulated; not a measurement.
{"material": "LaBi", "space_group": "Fm-3m (225)", "method": "Plane-wave PAW DFT in our DFT code, on a perfect, fully ordered crystal, which may really be disordered, or stable only at another pressure or temperature. The main method, r²SCAN, relaxed it at 0 K within its space group, and searched its primitive cell for a lower electronic or magnetic state. Its Fermi surface is in r²SCAN, PBEsol, LAK (the meta-GGA of Lebeda, Aschebrock and Kümmel), HSE06 and r²SCAN with spin–orbit coupling, all from that structure and any moments, with no further search. Spin–orbit coupling is left out unless it's named. The interpolated bands were cut into sheets at a row of energies, for a thermal mean at 295 K, and Chambers's formula was summed over the electrons' semiclassical orbits on them, without magnetic breakdown. Except in any section on phonons, the scattering isn't calculated. Every state is assumed to have either the same mean free path λ or the same relaxation time, whose size then cancels from the weak-field Hall coefficient.", "definitions": "The Hall tensor R is that of E = (R B) × J, and is negative for electrons. Its mean is a third of its trace. The Hall density is 1/|eR|, from that mean, and counts the carriers only for a single round pocket. ρλ is the resistivity times an equal path, and its mean is that of the mean conductivity. The Hall mobility is the size of the mean R over the mean resistivity, so in an anisotropic metal it mixes directions. It's left out where the anisotropy is extreme, or puts it above the mobility for every choice of axes. The ballistic conductance is per area of the named plane. x lies along a, y in the plane of a and b, and z at right angles to both.", "tests": "Our tests, as shares of a Hall tensor's largest component (or of 0.5e-10 m³/C, if that is more), for assumed scattering: in the main method, finer meshes and sheets moved about 4,000 metals' tensors at 0 K by a median 0.3%, about one in 100 by over 10%, and the worst by 56%. Our own sum over the triangles stands in for the orbits where the usual sheets failed, where ρλ differs over tenfold between directions, or where the tensors at 0 and 295 K lie very far apart. In PBEsol, VASP with BoltzTraP2 repeated 131 cells of up to 8 atoms within a median 2.5% for equal paths and 5% for equal times, though a tenth were over about 20% off, and the worst 73%. The finer settings moved the mean transverse magnetoresistance at 100 T nm by a median 0.3% of itself and up to 20%, where it's over 0.001%. HSE06's k-mesh is twice as coarse as the others', and neither it nor the phonons' meshes were tested.", "lab_check": "Our Hall coefficients missed their lab check, which was fixed beforehand for equal paths. In 15 nonmagnetic compounds at room temperature, two of them silicides and none an aluminide, the main method's differed from the measured ones by a median 59%, with one sign wrong, and 5 of 14 elements' signs were wrong too. For equal times the compounds' differed by 57%, with no sign wrong. With the phonons' own scattering they differed by 39%, with no sign wrong, in the 14 that gave a value. Most of the measurements are of films or were read off figures, and three doubtful ones were left out. Other studies of three of our worst misses, which we looked for only afterwards, differ from those used by up to tenfold and lie nearer to ours, so these figures may overstate our errors up to twofold.", "series": ["Crystals in Fm-3m with 1 Bi and 1 X in the primitive cell: Hall coefficients", "Crystals in Fm-3m with 1 La and 1 X in the primitive cell: Hall coefficients"], "doubts": ["Dispersion may matter to its structure, and was left out, so any weakly bound layers or chains may lie too far apart.", "Some of these results are doubtful; see the notes after them."], "with_the_phonons'_scattering": {"method": "The linearised Boltzmann equation was solved at 295 K, at each functional's own 0 K lattice and without spin–orbit coupling, with harmonic phonons and their couplings from density-functional perturbation theory. It leaves out thermal expansion, anharmonicity, defects and all other scattering. The mean free path is ρλ over the resistivity, averaged over three axes.", "doubts": ["Some of these results are doubtful; see the notes after them."], "by_method": {"r²SCAN": {"Hall_coefficient_1e-10_m3_C": -112.0, "resistivity_uohm_cm": 114.0, "mean_free_path_nm": 24.2, "Hall_mobility_cm2_V_s": 98.0, "cell_lengths_A": [6.662, 6.662, 6.662]}, "PBEsol": {"Hall_coefficient_1e-10_m3_C": 3.69, "resistivity_uohm_cm": 42.5, "mean_free_path_nm": 22.5, "Hall_mobility_cm2_V_s": 8.7, "cell_lengths_A": [6.558, 6.558, 6.558]}, "RPBE": {"Hall_coefficient_1e-10_m3_C": -31.6, "resistivity_uohm_cm": 75.2, "mean_free_path_nm": 20.9, "Hall_mobility_cm2_V_s": 42.0, "cell_lengths_A": [6.727, 6.727, 6.727]}}, "the_resistivity's_lab_check": "This method missed its lab check. At room temperature the main method differed from the measured phonon-limited resistivities of 10 compounds by a factor of 1.6 on average (7 too low). Studies of one compound can differ by 70%. It differed from 16 less certain values, most of which include defects' resistance, by a factor of 1.9 on average (15 too low).", "notes_on_the_results": {"doubts": ["In PBEsol the program puts the Hall tensor's numerical error at over 5%.", "In r²SCAN the resistivity hadn't converged with the scattering's mesh.", "With the phonons' scattering, the methods disagree on the mean Hall coefficient's sign."]}}, "Hall_coefficient_at_295_K_for_assumed_scattering_1e-10_m3_C": {"r²SCAN": {"equal_mean_free_paths": -81.2, "equal_relaxation_times": -150.0}, "PBEsol": {"equal_mean_free_paths": -26.2, "equal_relaxation_times": -46.5}, "LAK": {"equal_mean_free_paths": -35.9, "equal_relaxation_times": -52.3}, "HSE06": {"equal_mean_free_paths": -38.2, "equal_relaxation_times": -34.8}, "r²SCAN with spin–orbit coupling": {"equal_mean_free_paths": -31.9, "equal_relaxation_times": -8.19}}, "its_mean_for_equal_paths": {"sign": "All 5 methods with a value have it negative, though they share that assumption.", "range_across_methods_1e-10_m3_C": 55.0, "as_percent_of_their_mean_size": 130.0}, "by_band_in_r²SCAN_for_equal_paths": {"about": "The bands near the Fermi level, upwards in energy, but for those with next to no part. Two that a screw axis sticks together on a face of the zone count as one.", "bands": [{"percent_of_the_conductivity": 5.6, "part_of_the_mean_Hall_coefficient_1e-10_m3_C": 45.3}, {"percent_of_the_conductivity": 16.9, "part_of_the_mean_Hall_coefficient_1e-10_m3_C": 86.3}, {"percent_of_the_conductivity": 22.7, "part_of_the_mean_Hall_coefficient_1e-10_m3_C": 90.7}, {"percent_of_the_conductivity": 54.7, "part_of_the_mean_Hall_coefficient_1e-10_m3_C": -304.0}]}, "magnetoresistance": {"about": "The rise of the resistivity in a field, in % and to no finer than 0.001, for equal paths. It depends only on the field times the path. A mean is over fields and currents along x, y and z. These values have no lab check.", "transverse_mean": {"r²SCAN": {"100 T nm": 7.2, "1000 T nm": 250.0}, "PBEsol": {"100 T nm": 3.4, "1000 T nm": 140.0}, "LAK": {"100 T nm": 4.8, "1000 T nm": 180.0}, "HSE06": {"100 T nm": 4.7, "1000 T nm": 190.0}, "r²SCAN with spin–orbit coupling": {"100 T nm": 2.3, "1000 T nm": 110.0}}, "longitudinal_mean": {"r²SCAN": {"100 T nm": 0.68, "1000 T nm": 3.1}, "PBEsol": {"100 T nm": 0.3, "1000 T nm": 2.7}, "LAK": {"100 T nm": 0.47, "1000 T nm": 3.0}, "HSE06": {"100 T nm": 0.44, "1000 T nm": 2.8}, "r²SCAN with spin–orbit coupling": {"100 T nm": 0.086, "1000 T nm": 1.5}}}, "Fermi_surface": {"r²SCAN": {"rho_lambda_1e-16_ohm_m2": 276.0, "mean_speed_1e5_m_s": 4.05, "ballistic_conductance_1e15_S_m2": {"(001)": 0.0264, "(110)": 0.0273, "(111)": 0.0277}}, "PBEsol": {"rho_lambda_1e-16_ohm_m2": 115.0, "mean_speed_1e5_m_s": 4.93, "ballistic_conductance_1e15_S_m2": {"(001)": 0.0627, "(110)": 0.0648, "(111)": 0.0668}}, "LAK": {"rho_lambda_1e-16_ohm_m2": 156.0, "mean_speed_1e5_m_s": 5.04, "ballistic_conductance_1e15_S_m2": {"(001)": 0.0464, "(110)": 0.048, "(111)": 0.0491}}, "HSE06": {"rho_lambda_1e-16_ohm_m2": 166.0, "mean_speed_1e5_m_s": 5.72, "ballistic_conductance_1e15_S_m2": {"(001)": 0.0439, "(110)": 0.0452, "(111)": 0.0461}}, "r²SCAN with spin–orbit coupling": {"rho_lambda_1e-16_ohm_m2": 101.0, "mean_speed_1e5_m_s": 5.15, "ballistic_conductance_1e15_S_m2": {"(001)": 0.0723, "(110)": 0.0741, "(111)": 0.0761}}}, "at_0_K": {"Hall_coefficient_1e-10_m3_C": {"r²SCAN": {"equal_mean_free_paths": -86.8, "equal_relaxation_times": -190.0}, "PBEsol": {"equal_mean_free_paths": -26.9, "equal_relaxation_times": -49.0}, "LAK": {"equal_mean_free_paths": -37.6, "equal_relaxation_times": -57.4}, "HSE06": {"equal_mean_free_paths": -40.0, "equal_relaxation_times": -38.3}, "r²SCAN with spin–orbit coupling": {"equal_mean_free_paths": -33.0, "equal_relaxation_times": -8.81}}, "largest_change_of_a_component_with_finer_meshes_and_sheets_in_r²SCAN": {"equal_mean_free_paths": {"1e-10_m3_C": 0.34, "percent_of_the_largest_component": 0.4}, "equal_relaxation_times": {"1e-10_m3_C": 0.25, "percent_of_the_largest_component": 0.1}}}, "copper_calculated_likewise": {"Hall_coefficient_at_295_K_1e-10_m3_C": {"with_the_phonons'_scattering": {"r²SCAN": -0.399, "PBEsol": -0.389, "RPBE": -0.477}, "equal_mean_free_paths": {"r²SCAN": -0.357, "PBEsol": -0.358, "LAK": -0.35, "HSE06": -0.375}, "equal_relaxation_times": {"r²SCAN": -0.452, "PBEsol": -0.453, "LAK": -0.444, "HSE06": -0.472}}, "transverse_magnetoresistance_at_100_T_nm_percent": {"r²SCAN": 0.027, "PBEsol": 0.027, "LAK": 0.027, "HSE06": 0.028}}, "structure_in_r²SCAN": {"conventional_cell": {"lengths_A": [6.6625, 6.6625, 6.6625], "angles_deg": [90.0, 90.0, 90.0]}, "primitive_vectors_A": [[0.0, 3.3312, 3.3312], [3.3312, 0.0, 3.3312], [3.3312, 3.3312, 0.0]], "fractional_sites": [["La", 0.0, 0.0, 0.0], ["Bi", 0.5, 0.5, 0.5]]}, "notes_on_the_results": {"doubts": ["In r²SCAN, LAK and HSE06 its Fermi surface is small, so a slight shift of its bands or slight doping could change these values greatly.", "The mean Hall coefficient's sign depends on the scattering: r²SCAN's for equal paths is the opposite of that for the phonons' own scattering in PBEsol, and so may be wrong.", "In r²SCAN its bands' parts of the mean Hall coefficient for equal paths nearly cancel, so unequal scattering could change even its sign."]}, "run_times": ["r²SCAN relaxation of the crystal, with a search for lower electronic states, in our DFT code (2 atoms): 55 s on 32 vCPUs (Intel Xeon).", "r²SCAN Fermi sheets at 295 K, with their orbits in a magnetic field, in our DFT code (2 atoms): 48 s on 16 vCPUs (Intel Xeon).", "r²SCAN Fermi sheets at 0 K, with their orbits in a magnetic field, in our DFT code, 2 runs (2 atoms): 8 to 22 s each on 16 vCPUs (AMD EPYC, Intel Xeon).", "PBEsol Fermi sheets at 295 K, with their orbits in a magnetic field, in our DFT code (2 atoms): 19 s on 16 vCPUs (Intel Xeon).", "PBEsol Fermi sheets at 0 K, with their orbits in a magnetic field, in our DFT code (2 atoms): 17 s on 16 vCPUs (Intel Xeon).", "LAK Fermi sheets at 295 K, with their orbits in a magnetic field, in our DFT code (2 atoms): 15 s on 16 vCPUs (AMD EPYC).", "LAK Fermi sheets at 0 K, with their orbits in a magnetic field, in our DFT code (2 atoms): 21 s on 16 vCPUs (Intel Xeon).", "HSE06 Fermi sheets at 295 K, with their orbits in a magnetic field, in our DFT code (2 atoms): 70 s on 16 vCPUs (Intel Xeon).", "HSE06 Fermi sheets at 0 K, with their orbits in a magnetic field, in our DFT code (2 atoms): 19 s on 16 vCPUs (Intel Xeon).", "r²SCAN with spin–orbit coupling Fermi sheets at 295 K, with their orbits in a magnetic field, in our DFT code (2 atoms): 22 s on 16 vCPUs (Intel Xeon).", "r²SCAN with spin–orbit coupling Fermi sheets at 0 K, with their orbits in a magnetic field, in our DFT code (2 atoms): 12 s on 16 vCPUs (AMD EPYC 9755).", "r²SCAN phonons and their Hall coefficient, in our DFT code (2 atoms): 3,118 s on 32 vCPUs (AMD EPYC 9755).", "PBEsol relaxation of the crystal, with a search for lower electronic states, in our DFT code (2 atoms): 12 s on 32 vCPUs (AMD EPYC).", "PBEsol phonons and their Hall coefficient, in our DFT code (2 atoms): 590 s on 32 vCPUs (Intel Xeon).", "RPBE relaxation of the crystal, with a search for lower electronic states, in our DFT code (2 atoms): 11 s on 32 vCPUs (AMD EPYC).", "RPBE phonons and their Hall coefficient, in our DFT code (2 atoms): 627 s on 32 vCPUs (Intel Xeon)."]}